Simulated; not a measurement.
{"formula": "Nb5B6", "space_group": "Cmmm", "property": "phonon spectrum", "method": {"name": "harmonic phonons by finite displacements in r²SCAN", "program": "The DFT code for the forces and phonopy 4.13 for the interpolation, with our own scripts for the force constants and sums", "known_error": "In our tests on crystals that r²SCAN makes metals without moments, the entropy at 298 K was typically 2% from the measured one and at worst 13% too low (13 crystals), the highest optical frequency at Γ, without any longitudinal shift, typically 4% and at worst 14% (14), and the zone's boundary wasn't tested."}, "notes": ["The force constants are from frozen waves at 21 distinct wavevectors, on a superlattice that is at least 12 Å across.", "The electrons are smeared by 0.15 eV, which weakens any anomaly that comes from the Fermi surface.", "The sums over the modes are given whether or not the crystal survives to each temperature, and leave out anharmonicity, thermal expansion and the electrons' part.", "The k-points can move a metal's low modes far: in our tests a denser mesh raised one by half in one metal, and made a large imaginary one real in another.", "An instability that the Fermi surface causes between the calculated wavevectors could be missed, as could a weak one to a uniform strain.", "The Debye temperature is that of a Debye spectrum with the same mean frequency, and can lie far from the usual one, which rests on the sound waves.", "The dispersion's lines are in the reciprocal axes of the conventional cell, and run from Γ up to the wave that doubles the primitive cell.", "Wavevectors q are in the reciprocal axes of the conventional cell. After ≡ comes the shortest equivalent one."], "values": {"has_imaginary_modes": false, "highest_frequency_cm-1": 752, "optical_frequencies_at_gamma_cm-1": [139, 142, 147, 158, 211, 213, 216, 218, 222, 225, 281, 281, 448, 476, 477, 495, 499, 526, 539, 544, 547, 564, 564, 568, 580, 605, 652, 670, 689, 752], "frequencies_at_zone_boundary_cm-1": {"q = (1, 0, 0) ≡ (0, 1, 0)": [74, 77, 78, 81, 122, 122, 192, 192, 197, 204, 218, 226, 258, 268, 276, 447, 471, 475, 495, 499, 529, 538, 542, 545, 554, 565, 568, 575, 598, 651, 672, 686, 751], "q = (1/2, 1/2, 1/2)": [197, 225, 228, 235, 236, 240, 242, 244, 245, 248, 256, 266, 270, 277, 278, 487, 512, 513, 521, 539, 574, 576, 587, 605, 605, 618, 619, 621, 621, 636, 679, 682, 739], "q = (1, 0, 1/2) ≡ (0, 1, 1/2)": [199, 200, 210, 213, 215, 223, 224, 227, 241, 243, 243, 243, 246, 254, 256, 444, 453, 453, 469, 472, 495, 565, 582, 587, 599, 613, 619, 632, 639, 651, 684, 692, 734], "q = (0, 0, 1/2)": [201, 203, 213, 216, 217, 217, 225, 226, 240, 244, 245, 247, 252, 252, 256, 444, 452, 455, 469, 473, 499, 566, 583, 587, 600, 614, 619, 632, 638, 653, 683, 692, 735], "q = (1/2, 1/2, 0)": [204, 206, 208, 216, 219, 221, 222, 223, 223, 228, 255, 275, 285, 295, 296, 498, 499, 506, 507, 537, 543, 547, 548, 553, 561, 561, 642, 642, 660, 661, 661, 712, 742]}, "dispersion_cm-1": {"(ζ, 0, 0)": {"ζ = 0": [0, 0, 0, 139, 142, 147, 158, 211, 213, 216, 218, 222, 225, 281, 281, 448, 476, 477, 495, 499, 526, 539, 544, 547, 564, 564, 568, 580, 605, 652, 670, 689, 752], "ζ = 1/2": [205, 206, 207, 218, 219, 220, 221, 222, 223, 229, 255, 275, 285, 295, 296, 498, 498, 506, 507, 537, 543, 547, 548, 553, 561, 561, 642, 642, 660, 661, 661, 712, 742], "ζ = 1": [74, 77, 78, 81, 122, 122, 192, 192, 197, 204, 218, 226, 258, 268, 276, 447, 471, 475, 495, 499, 529, 538, 542, 545, 554, 565, 568, 575, 598, 651, 672, 686, 751]}, "(0, ζ, 0)": {"ζ = 0": [0, 0, 0, 139, 142, 147, 158, 211, 213, 216, 218, 222, 225, 281, 281, 448, 476, 477, 495, 499, 526, 539, 544, 547, 564, 564, 568, 580, 605, 652, 670, 689, 752], "ζ = 1/2": [38, 41, 63, 111, 115, 173, 173, 176, 208, 214, 219, 227, 243, 276, 279, 447, 474, 475, 495, 499, 528, 538, 543, 545, 557, 566, 567, 578, 602, 652, 671, 687, 752], "ζ = 1": [74, 77, 78, 81, 122, 122, 192, 192, 197, 204, 218, 226, 258, 268, 276, 447, 471, 475, 495, 499, 529, 538, 542, 545, 554, 565, 568, 575, 598, 651, 672, 686, 751]}, "(0, 0, ζ)": {"ζ = 0": [0, 0, 0, 139, 142, 147, 158, 211, 213, 216, 218, 222, 225, 281, 281, 448, 476, 477, 495, 499, 526, 539, 544, 547, 564, 564, 568, 580, 605, 652, 670, 689, 752], "ζ = 1/4": [135, 137, 171, 173, 180, 183, 188, 227, 227, 228, 230, 238, 242, 266, 268, 447, 463, 473, 478, 483, 519, 557, 566, 568, 577, 583, 587, 601, 620, 655, 678, 682, 743], "ζ = 1/2": [201, 203, 213, 216, 217, 217, 225, 226, 240, 244, 245, 247, 252, 252, 256, 444, 452, 455, 469, 473, 499, 566, 583, 587, 600, 614, 619, 632, 638, 653, 683, 692, 735]}}, "density_of_states": {"bin_width_cm-1": 40, "percent_of_modes": [0, 0, 1, 2, 6, 19, 16, 1, 0, 0, 0, 5, 8, 9, 13, 7, 4, 5, 3]}, "mean_frequency_cm-1": 419, "mean_frequency_by_element_cm-1": {"Nb": 232, "B": 574}, "debye_temperature_of_the_mean_frequency_K": 803, "widest_gap_cm-1": 148, "branch_groups": [{"branches": 15, "range_cm-1": [0, 296], "kinetic_energy_percent": {"Nb": 97}}, {"branches": 17, "range_cm-1": [444, 717], "kinetic_energy_percent": {"B": 98}}, {"branches": 1, "range_cm-1": [733, 752], "kinetic_energy_percent": {"B": 99}}], "zero_point_energy_meV_per_atom": 77.9, "vibrational_free_energy_meV_per_atom": {"50 K": 78, "100 K": 77, "200 K": 72, "298 K": 60, "600 K": -10, "1000 K": -157}, "vibrational_entropy_J_per_K_mol_atoms": {"50 K": 0.3, "100 K": 2.3, "200 K": 8.6, "298 K": 14.7, "600 K": 29.0, "1000 K": 41.0}, "isochoric_heat_capacity_J_per_K_mol_atoms": {"50 K": 1.0, "100 K": 5.5, "200 K": 13.0, "298 K": 17.6, "600 K": 22.6, "1000 K": 24.1}, "isochoric_specific_heat_at_298_K_J_per_g_K": 0.366, "mean_on_site_force_constant_N_per_m": {"Nb": 318, "B": 215}, "rms_displacement_along_one_axis_at_298_K_Å": {"Nb": 0.044, "B": 0.061}, "rms_displacement_along_one_axis_at_0_K_Å": {"Nb": 0.029, "B": 0.053}, "rms_displacement_by_axis_at_298_K_Å": {"Nb": {"a": 0.043, "b": 0.044, "c": 0.046}, "B": {"a": 0.059, "b": 0.062, "c": 0.061}}}, "structure": {"cell": {"a": 3.154, "b": 22.802, "c": 3.305}, "sites": [["Nb", "2a", 0, 0, 0], ["Nb", "4i", 0, 0.3858, 0], ["Nb", "4j", 0, 0.1943, 0.5], ["B", "4i", 0, 0.2726, 0], ["B", "4j", 0, 0.0817, 0.5], ["B", "4j", 0, 0.4604, 0.5]], "relaxed_in": "r²SCAN", "starting_structure": "a calculated one from the Materials Project"}, "ground_state": {"method": "r²SCAN", "program": "dft", "energy_above_hull_meV_per_atom": 0, "magnetic_order": "none"}, "notes_on_the_results": {"notes": ["The zone's boundary is listed only where a wave doubles the cell. The softest mode there has 87% of its kinetic energy on Nb and 13% on B, and moves the atoms mostly along a."]}, "run_times": {"this_property": ["r²SCAN single point, 191 runs: from 12 s (11 atoms, 1,280 k-points) to 4.1 min (44 atoms, 320 k-points) on 16 vCPUs (AMD EPYC), summing to 7.4 h.", "phonopy, phonon spectrum and thermal properties from given force constants (11 atoms): 2 s on 4 vCPUs (AMD EPYC).", "phonopy, phonon density of states from given force constants (11 atoms): 2 s on 4 vCPUs (AMD EPYC).", "phonopy, phonon dispersion from given force constants (11 atoms): 2 s on 4 vCPUs (AMD EPYC).", "Together these used 118 vCPU-hours."]}}